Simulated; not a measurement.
{"property": "how strain changes a hop's barrier", "host": "polar orthorhombic HfO2", "formula": "HfO2", "defect": "an interstitial Pd", "symbol": "Pd_i", "method": "Plane-wave PAW DFT, in a supercell of 144 sites with one k-point away from Γ, Gaussian smearing of 0.01 eV and no symmetry, at 0 K and without vibrations, dispersion or spin–orbit coupling. The starts are the lowest form and the highest saddle of the lowest path for long-range travel that a search with elastic bands had found in r²SCAN, without strain and with an older build. r²SCAN relaxed the atoms to 0.005 eV/Å without strain, and to 0.01 at each strain of the series. The saddle, to twice those forces, came from a minimum-mode search that tested its curvature and order once but not its ends, and was mostly followed by relaxations across that mode and our own Newton steps along it. HSE06 and PBEsol each moved the atoms again, without strain. Each method has its own lattice and elastic constants, and its cutoff's middle is 570 eV in r²SCAN, 510 eV in HSE06 and 510 eV in PBEsol. Each relaxed cell was searched for lower electronic states. A strained one starts from the unstrained structure and magnetic order, so another form may come lower under strain. Dipoles come from the stress less the perfect supercell's, averaged over the defect's own symmetry. Charged formation energies have Kumagai and Oba's correction, with r²SCAN's static permittivity and its slope in the strain. Their dipoles take the band edge's own slope, in place of the program's estimated offset. A barrier is a plain difference of energies.", "known_error": "This kind missed its check against measurements. The main methods missed five measured migration volumes, all small, by 93% of their mean size on average. Only one was in a host with a gap, germanium, where r²SCAN has the right sign but over twice the size. No saddle's anisotropy was checked. A migration volume can depend on the supercell's size, mostly in oxides and Ge. In r²SCAN a larger supercell changed 13 of 77 migration volumes by over 10% and 0.5 Å³, with a median of 19% among those. Ten of them were among the 32 in oxides, and two among the five in Ge.", "definitions": "Strain and stress are positive in tension. The conventional cell's a lies along x and its b in the plane of x and y, and tensors are listed as xx, yy, zz, yz, xz and xy. The elastic dipole is minus the formation energy's slope in the strain, with the atoms' chemical potentials fixed. The relaxation volume is that energy's slope in the pressure, where 1 Å³ is 6.24 meV/GPa. It's the crystal's change of volume at a fixed number of sites. An atom's listed neighbours are only its nearest, and may leave out bonds that are over about a tenth longer. A charged defect's values depend on where its electrons go, and have the Fermi level tied to the valence band's top unless they name the conduction band. Where a strain splits either edge, dipoles and slopes take its mean. The barrier is the saddle's energy over the lowest form's, which needn't lie beside it, and leaves out the defect's formation. The migration dipole is the saddle's less the mean over the lowest form's orientations, and a positive migration volume means that pressure raises the barrier. Under biaxial strain the crystal is a film on the named plane with a free face, and under uniaxial stress a bar along the named direction with free sides, both by linear elasticity.", "notes": ["Another saddle on the path lay within 0.15 eV of this one, and could become the highest under strain.", "Another path's top lay within 0.15 eV of this saddle, and could come lower under strain.", "This charge needn't be the stable one at a given Fermi level.", "Without strain, one such path runs only along one line, or any equivalent one, and the search found none as low that spreads further."], "host_crystal": {"space_group": "Pca2_1", "a_b_c_Å": {"r²SCAN": [5.246, 5.03, 5.059], "HSE06": [5.245, 5.034, 5.061], "PBEsol": [5.228, 5.018, 5.042]}, "volume_per_atom_Å3": {"r²SCAN": 11.12, "HSE06": 11.14, "PBEsol": 11.02}, "bulk_modulus_GPa": {"r²SCAN": 223, "HSE06": 222, "PBEsol": 222}, "elastic_constants_in_r²SCAN_GPa": {"C11": 391, "C12": 149, "C13": 112, "C22": 419, "C23": 134, "C33": 411, "C44": 98, "C55": 94, "C66": 138}, "band_gap_eV": {"r²SCAN": 4.94, "HSE06": 6.09, "PBEsol": 4.34}, "gap_under_pressure_meV_per_GPa": {"r²SCAN": 11.1, "HSE06": 8.8, "PBEsol": 11.4}}, "lowest_form": {"charge": 2, "net_spin_μB": 0, "structure_in_r²SCAN": {"point_group_within_0.1_Å": "1", "in_words": "One Pd lies between the sites, with 4 O at 1.95 to 2.03 Å and 4 Hf at 2.56 to 2.75 Å. The host's other largest moves are Hf by 0.31 Å.", "nearest_atoms_Å": ["Pd 0.00 0.00 0.00", "O 1.30 0.98 -1.09", "O -1.10 -1.32 0.91", "O -0.51 -1.20 -1.52", "O -0.06 1.39 1.48", "Hf -2.55 -0.14 -0.24", "Hf 0.89 -0.23 2.49", "Hf 0.37 2.70 -0.32", "Hf 0.42 -2.71 -0.19"]}, "Bader_charges_and_volumes_in_r²SCAN": "Pd +0.75 e and 11.5 Å³; the perfect host's Hf +2.74 e and 9.8 Å³; the perfect host's O -1.37 e and 11.8 Å³", "elastic_dipole_eV": {"r²SCAN": [35.0, 21.7, 18.8, -1.2, 3.0, -2.9], "HSE06": [36.0, 21.4, 19.2, -0.9, 2.7, -3.1], "PBEsol": [31.7, 19.9, 17.2, -1.3, 3.0, -2.6]}, "relaxation_volume_Å3": {"r²SCAN": 18.3, "HSE06": 18.8, "PBEsol": 16.5}, "relaxation_volume_with_the_Fermi_level_at_the_conduction_band_Å3": {"r²SCAN": 21.8, "HSE06": 21.6, "PBEsol": 20.2}}, "saddle": {"charge": 2, "net_spin_μB": 0, "structure_in_r²SCAN": {"point_group_within_0.1_Å": "1", "in_words": "One Pd lies between the sites, with 3 O at 1.91 to 2.04 Å, 1 O at 2.28 Å and 2 Hf at 2.43 to 2.52 Å. One O has 1 Pd at 1.91 Å and 3 Hf at 2.08 to 2.22 Å, and lies 0.93 Å from a site of O, which in the perfect crystal has 4 neighbours at a mean 2.18 Å. The host's other largest moves are Hf by 0.63 Å, O by 0.52 Å, Hf by 0.35 Å and Hf by 0.35 Å.", "nearest_atoms_Å": ["O -0.29 0.83 -0.37", "Pd 0.29 -0.83 0.37", "O 1.19 -2.56 0.70", "O -1.47 -1.86 0.30", "Hf -0.73 1.86 1.39", "Hf 1.53 1.64 -1.31", "Hf -1.25 -0.72 -1.63", "O 0.73 0.28 2.31", "O -2.60 0.29 -0.31", "Hf 2.43 -0.93 1.52"]}, "Bader_charges_and_volumes_in_r²SCAN": "Pd +0.70 e and 13.4 Å³; O -1.15 e and 9.6 Å³", "elastic_dipole_eV": {"r²SCAN": [41.8, 27.5, 29.2, -2.9, 15.6, -0.7], "HSE06": [43.7, 27.4, 30.4, -2.7, 16.1, -0.7], "PBEsol": [38.3, 25.7, 28.2, -3.0, 15.4, -0.8]}, "relaxation_volume_Å3": {"r²SCAN": 23.9, "HSE06": 24.9, "PBEsol": 22.2}, "relaxation_volume_with_the_Fermi_level_at_the_conduction_band_Å3": {"r²SCAN": 27.4, "HSE06": 27.8, "PBEsol": 25.9}}, "hop": {"largest_moves_between_its_ends": "Pd by (0.8, 0.1, -1.4) Å, O by (-0.7, -0.5, -0.1) Å and O by (-0.5, 0.6, -0.3) Å", "barrier_eV": {"r²SCAN": 2.1, "HSE06": 2.22, "PBEsol": 2.09}, "migration_dipole_eV": {"r²SCAN": [6.9, 5.8, 10.5, -2.9, 15.6, -0.7], "HSE06": [7.8, 6.1, 11.3, -2.7, 16.1, -0.7], "PBEsol": [6.7, 5.7, 11.1, -3.0, 15.4, -0.8]}, "migration_volume_Å3": {"r²SCAN": 5.6, "HSE06": 6.1, "PBEsol": 5.8}, "slopes_of_the_barrier": {"meV_per_%_of_biaxial_strain": {"(0 0 1)": {"r²SCAN": -64, "HSE06": -72, "PBEsol": -53}}, "meV_per_%_of_strain_under_uniaxial_stress": {"[1 0 0]": {"r²SCAN": -33, "HSE06": -41, "PBEsol": -27}}}, "classical_rates_with_an_assumed_prefactor_of_1e13_per_s": {"at_400_°C": {"log10_of_hops_per_s": {"r²SCAN": -2.8, "HSE06": -3.6, "PBEsol": -2.6}, "factor_at_1_GPa_of_pressure": {"r²SCAN": 0.55, "HSE06": 0.52, "PBEsol": 0.54}, "range_of_the_methods_in_decades": 1.0}}}, "agreement_of_the_methods": "Each of the defect's volumes and slopes has 3 methods. Of the 7 that aren't close to zero, they agree on every sign, and their range is a median 11% of the largest size.", "series_in_r²SCAN": {"hydrostatic_pressure": {"volume_change_%": [-1.5, 0.0, 1.5], "pressure_GPa": [3.49, 0.0, -3.19], "lowest_form": {"mean_distance_from_Pd_to_its_4_nearest_O_Å": [1.978, 1.983, 1.99]}, "saddle": {"mean_distance_from_Pd_to_its_3_nearest_O_Å": [1.975, 1.976, 1.979]}, "barrier_eV": [2.22, 2.104, 1.99]}, "biaxial_strain_on_(0 0 1)": {"strain_%": [-2.0, -1.0, 0.0, 1.0, 2.0], "stress_GPa": [-10.48, -5.03, 0.0, 4.53, 8.4], "volume_change_per_unit_strain": 1.4, "lowest_form": {"mean_distance_from_Pd_to_its_4_nearest_O_Å": [1.976, 1.979, 1.983, 1.989, 1.996]}, "saddle": {"mean_distance_from_Pd_to_its_3_nearest_O_Å": [1.965, 1.97, 1.976, 1.982, 1.989]}, "barrier_eV": [2.266, 2.179, 2.104, 2.048, 1.998]}, "uniaxial_stress_along_[1 0 0]": {"strain_%": [-1.0, 0.0, 1.0], "stress_GPa": [-3.38, 0.0, 3.15], "volume_change_per_unit_strain": 0.52, "lowest_form": {"mean_distance_from_Pd_to_its_4_nearest_O_Å": [1.983, 1.983, 1.984]}, "saddle": {"mean_distance_from_Pd_to_its_3_nearest_O_Å": [1.973, 1.976, 1.978]}, "barrier_eV": [2.143, 2.104, 2.076]}}, "run_times": ["r²SCAN relaxation and search for lower states of the perfect supercell, in the DFT code (144 atoms): 171 s on 16 vCPUs (AMD EPYC).", "r²SCAN relaxation and search for lower states, in the DFT code (145 atoms): 529 s on 16 vCPUs (Intel Xeon).", "r²SCAN relaxations and searches for lower states under strain of the perfect supercell, in the DFT code, 3 runs (144 atoms): 252 to 462 s each on 16 vCPUs (AMD EPYC).", "r²SCAN relaxations and searches for lower states under strain, in the DFT code (145 atoms): 1,473 s on 16 vCPUs (AMD EPYC).", "r²SCAN saddle search and search for lower states, in the DFT code (145 atoms): 981 s on 16 vCPUs (AMD EPYC).", "r²SCAN saddle searches and searches for lower states under strain, in the DFT code (145 atoms): 7,124 s on 16 vCPUs (Intel Xeon).", "HSE06 relaxation and search for lower states of the perfect supercell, in the DFT code (144 atoms): 43 s on one H200.", "HSE06 relaxation and search for lower states, in the DFT code (145 atoms): 45 s on one H100.", "HSE06 saddle search and search for lower states, in the DFT code (145 atoms): 72 s on one H100.", "PBEsol relaxation and search for lower states of the perfect supercell, in the DFT code (144 atoms): 105 s on 8 vCPUs (AMD EPYC).", "PBEsol relaxation and search for lower states, in the DFT code (145 atoms): 184 s on 8 vCPUs (Intel Xeon).", "PBEsol saddle search and search for lower states, in the DFT code (145 atoms): 261 s on 8 vCPUs (AMD EPYC)."]}